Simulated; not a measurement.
{"formula": "Bi2MoO6", "space_group": "P2_1/c", "property": "relaxed structure and ground state", "method": {"name": "PBE+U (U = 4.38 eV on Mo)", "program": "dft", "in_general": "The crystal is relaxed with density functional theory in a plane-wave PAW code, using PBE+U, with spin. That is PBE, a GGA functional, with Dudarev's U of 2.4 eV on V, 2.8 eV on Cr, 3.9 eV on Mn, 3.5 eV on Fe, 3.32 eV on Co, 6.2 eV on Ni, 4.38 eV on Mo and 6.2 eV on W. DFT starts from a learned potential's guess (PET-MAD or PET-OMat) where that lies near the starting structure, and from the starting structure too where the guess goes far. A few collinear magnetic orders are tried wherever a moment survives, and the relaxation keeps the starting symmetry unless such an order, or an order of the orbitals, lowers it. All this is at 0 K, for perfectly ordered crystals, without zero-point energy, spin–orbit coupling or long-range dispersion forces. Each U acts on the metal's d orbitals, made orthogonal to its neighbours' orbitals. The values are those that Wang et al. use (2021, Sci. Rep. 11, 15496), but we refitted V's, Cr's and Fe's to measured enthalpies, since theirs act on other orbitals and are too strong on these. With a U the d electrons can settle in several states. So where a magnetic ion's electrons have a choice of orbitals, or a magnet has little or no gap, the DFT code searches for the lowest state within the cell. Where its orbitals have less symmetry than the crystal, the atoms are free to follow.", "caveats": ["Spin–orbit coupling, which is left out, may narrow this gap. In our tests on 266 insulators with bismuth, pooled over methods from PBE and r²SCAN to hybrids and G₀W₀, it took 0.45 eV off the gap in the median, and up to 1.7.", "The reference energies of O₂, F₂, Cl₂ and each metal with a U, and most values of U, were fitted to measured formation enthalpies, which may have included this crystal's."]}, "structure": {"cell": {"a": 17.519, "b": 22.876, "c": 5.668, "beta": 90.55}, "sites": [["Bi", "4e", 0.0712, 0.1936, 0.0249], ["Bi", "4e", 0.0918, 0.6916, 0.0697], ["Bi", "4e", 0.0902, 0.5704, 0.4953], ["Bi", "4e", 0.2403, 0.57, 0.9986], ["Bi", "4e", 0.241, 0.1959, 0.4977], ["Bi", "4e", 0.2441, 0.6883, 0.5657], ["Bi", "4e", 0.4067, 0.695, 0.9825], ["Bi", "4e", 0.4098, 0.065, 0.493], ["Mo", "4e", 0.0835, 0.0682, 0.5014], ["Mo", "4e", 0.2659, 0.0608, 0.0034], ["Mo", "4e", 0.4154, 0.1834, 0.0091], ["Mo", "4e", 0.4179, 0.5566, 0.5082], ["O", "4e", 0.0141, 0.0934, 0.7051], ["O", "4e", 0.0127, 0.25, 0.2766], ["O", "4e", 0.0346, 0.0416, 0.2516], ["O", "4e", 0.0423, 0.6543, 0.4034], ["O", "4e", 0.1367, 0.0091, 0.6208], ["O", "4e", 0.1377, 0.1328, 0.4129], ["O", "4e", 0.1644, 0.616, 0.7506], ["O", "4e", 0.1692, 0.75, 0.2644], ["O", "4e", 0.1731, 0.6166, 0.2512], ["O", "4e", 0.1796, 0.2481, 0.7516], ["O", "4e", 0.2057, 0.0068, 0.1195], ["O", "4e", 0.2076, 0.1146, 0.8789], ["O", "4e", 0.3012, 0.6495, 0.9002], ["O", "4e", 0.3121, 0.0988, 0.256], ["O", "4e", 0.3186, 0.0279, 0.759], ["O", "4e", 0.3396, 0.2281, 0.1182], ["O", "4e", 0.3484, 0.746, 0.2437], ["O", "4e", 0.3502, 0.6036, 0.3747], ["O", "4e", 0.368, 0.5081, 0.7101], ["O", "4e", 0.3734, 0.1402, 0.7752], ["O", "4e", 0.457, 0.1434, 0.2515], ["O", "4e", 0.4713, 0.523, 0.2729], ["O", "4e", 0.476, 0.6003, 0.6941], ["O", "4e", 0.4881, 0.2271, 0.8886]], "relaxed_in": "PBE+U (U = 4.38 eV on Mo)", "starting_structure": "a measured one from the Crystallography Open Database", "before_relaxation": {"space_group": "P2_1/c", "cell": {"a": 17.244, "b": 22.429, "c": 5.586, "beta": 90.49}, "sites": [["Bi", "4e", 0.0728, 0.1925, 0.0183], ["Bi", "4e", 0.0895, 0.6906, 0.0668], ["Bi", "4e", 0.0912, 0.5691, 0.4962], ["Bi", "4e", 0.2421, 0.5694, 0.9992], ["Bi", "4e", 0.2432, 0.1954, 0.4969], ["Bi", "4e", 0.2439, 0.6887, 0.563], ["Bi", "4e", 0.4067, 0.6938, 0.9903], ["Bi", "4e", 0.4111, 0.0641, 0.4994], ["Mo", "4e", 0.0837, 0.0686, 0.4985], ["Mo", "4e", 0.2672, 0.0616, 0.0025], ["Mo", "4e", 0.4161, 0.1829, 0.0125], ["Mo", "4e", 0.4179, 0.5567, 0.5033], ["O", "4e", 0.0128, 0.0942, 0.7], ["O", "4e", 0.0151, 0.2485, 0.276], ["O", "4e", 0.0359, 0.0424, 0.246], ["O", "4e", 0.0439, 0.6556, 0.411], ["O", "4e", 0.1361, 0.0092, 0.62], ["O", "4e", 0.1364, 0.134, 0.411], ["O", "4e", 0.1659, 0.6149, 0.749], ["O", "4e", 0.1684, 0.7495, 0.258], ["O", "4e", 0.172, 0.6158, 0.252], ["O", "4e", 0.1813, 0.2485, 0.748], ["O", "4e", 0.2039, 0.0088, 0.122], ["O", "4e", 0.2088, 0.1157, 0.871], ["O", "4e", 0.2982, 0.652, 0.904], ["O", "4e", 0.3129, 0.0991, 0.259], ["O", "4e", 0.3198, 0.0256, 0.76], ["O", "4e", 0.3415, 0.2281, 0.128], ["O", "4e", 0.3498, 0.7453, 0.253], ["O", "4e", 0.3515, 0.6045, 0.366], ["O", "4e", 0.3659, 0.5092, 0.709], ["O", "4e", 0.3733, 0.1375, 0.781], ["O", "4e", 0.4604, 0.1445, 0.253], ["O", "4e", 0.472, 0.5223, 0.269], ["O", "4e", 0.4753, 0.6016, 0.689], ["O", "4e", 0.4882, 0.2275, 0.883]]}}, "values": {"volume_Å3_per_atom": 15.77, "density_g_per_cm3": 7.13, "formation_energy_eV_per_atom": -1.788, "band_gap_eV": 2.71, "least_direct_gap_eV": 2.71, "magnetic_order": "none"}, "measured": ["The calculation began from the structure of COD 1525625 (Begue et al., Solid State Sciences, 2000)."], "notes_on_the_results": {"notes": ["Relaxed Bi₂MoO₆: space group P2_1/c, 144 atoms in the primitive cell, 15.77 Å³ per atom, 7.13 g/cm³", "Neighbours: Bi1 has 6 O (3 at 2.16 to 2.22 and 3 at 2.64 to 2.84 Å) [2 more O at 3.08 to 3.12 Å]. Bi2 has 7 O at 2.19 to 2.99 Å [1 more O at 3.29 Å]. Bi3 has 7 O (3 at 2.16 to 2.28 and 4 at 2.56 to 2.92 Å) [1 more O at 3.11 Å]. Bi4 and Bi7 have 7 O (3 at 2.15 to 2.19 and 4 at 2.66 to 3.05 Å) [distorted BiO₃ trigonal pyramid; 1 more O at 3.12 to 3.21 Å]. Bi5 has 7 O (4 at 2.16 to 2.54 and 3 at 2.87 to 2.92 Å) [1 more O at 3.07 Å]. Bi6 has 8 O at 2.24 to 2.91 Å. Bi8 has 8 O (5 at 2.30 to 2.44 and 3 at 2.76 to 2.78 Å). Mo1, Mo2, Mo3 and Mo4 have 4 O at 1.74 to 1.85 Å [MoO₄ tetrahedron, angles 103 to 124°]. O1, O3, O19, O20 and O21 have 1 Mo at 1.76 to 1.82 Å and 1 Bi at 2.41 to 2.67 Å (Mo–O–Bi 132 to 149°). O2 has 4 Bi (3 at 2.16 to 2.44 and 1 at 2.99 Å). O4 and O13 have 3 Bi at 2.16 to 2.31 Å. O5, O11, O18, O22, O23 and O24 have 1 Mo at 1.76 to 1.81 Å and 2 Bi at 2.66 to 2.98 Å. O6, O14, O15 and O16 have 1 Mo at 1.79 to 1.85 Å and 2 Bi (1 at 2.30 to 2.54 and 1 at 2.84 to 3.01 Å). O7 has 4 Bi (3 at 2.19 to 2.41 and 1 at 2.81 Å). O8 has 4 Bi (2 at 2.19 to 2.24 and 2 at 2.57 to 2.58 Å, the nearest two 120° apart). O9 has 4 Bi at 2.15 to 2.72 Å. O10 has 4 Bi (2 at 2.16 to 2.17 and 2 at 2.64 to 2.76 Å, the nearest two 120° apart). O12 has 1 Mo at 1.74 Å and 1 Bi at 2.92 Å (Mo–O–Bi 129°). O17 has 4 Bi (2 at 2.15 to 2.16, 1 at 2.57 and 1 at 2.91 Å, the nearest two 123° apart). The shortest Bi–Bi distance is 3.65 Å, Bi–Mo 3.73 Å and Mo–Mo 3.78 Å.", "Formation energy: −1.788 eV per atom, from rhombohedral Bi (space group R-3m), Mo's fitted energy and O₂'s fitted energy.", "Magnetism: no moments survive from a start with parallel spins.", "Occupations of the d shells' natural orbitals, out of 1 for each spin, with U = 4.38 eV on Mo: Mo1, 0.41 × 2, 0.40 × 2, 0.39 in both spins; Mo2, 0.41 × 2, 0.40, 0.39 × 2 in both spins; Mo3, 0.41 × 2, 0.40, 0.39 × 2 in both spins; Mo4, 0.41, 0.40 × 3, 0.39 in both spins.", "Band gap (PBE+U): 2.71 eV, direct, at a point near k = (0.2, 0, 0.48). The conduction bands are as low at the zone-boundary point k = (0, 0.5, 0.5), to within 0.01 eV. Spin–orbit coupling, which is left out, may narrow this gap. In our tests on 266 insulators with bismuth, pooled over methods from PBE and r²SCAN to hybrids and G₀W₀, it took 0.45 eV off the gap in the median, and up to 1.7. Here k is in the reciprocal axes of the conventional cell."]}, "run_times": {"this_calculation": ["The learned potential PET-MAD, first guess at the structure, which DFT may not use (144 atoms): 48 s on 4 vCPUs (AMD EPYC).", "PBE+U single point (144 atoms, 6 k-points, spin-polarised): 1.9 min on 16 vCPUs (Intel Xeon).", "PBE+U relaxation, 2 runs (144 atoms): 4.7 min (20 k-points, 2 steps) and 8.4 min (6 k-points, 16 steps) on 16 vCPUs (Intel Xeon).", "PBE+U single point with band energies, 6 runs (144 atoms, 20 k-points): from 2.1 min (bands at 15 k-points) to 9.7 min (bands at 36 k-points) on 16 vCPUs, summing to 38 min.", "Together these used 14 vCPU-hours."]}}